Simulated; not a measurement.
{"what": "The passage of one CO₂ molecule from the gas through monolayer h-BN with a ten-atom hole (two fused rings) whose 8 rim atoms each carry one H.", "series": ["Gases through monolayer h-BN with a ten-atom hole (two fused rings) whose 8 rim atoms each carry one H (the gas changes)", "CO₂ through openings in monolayer h-BN (the opening changes)", "CO₂ through sheets with a ten-atom hole (two fused rings) whose 8 rim atoms each carry one H (the sheet changes)"], "method": "Plane-wave PAW DFT in VASP 6.6.1, with Gaussian smearing of 0.01 eV, and a correction of the energy for the cell's dipole. Structures, and every value that names no other method, are from r²SCAN+rVV10 on Γ alone, at its own lattice constant. Structures, paths and vibrations are on quicker settings (450 eV, coarser grids and softer datasets), and the values under energies are single points at 500 eV. At each minimum and top the next lower total moment was tried too. So was the next higher, if the free guest and the empty sheet have that much, if moments were opposed, or if the gap for turning a spin was under 1.2 eV. Where a low-lying state had two or more unpaired electrons on separate atoms, one start with those opposed was tried as well. The values of HSE06+D3(BJ), rev-vdW-DF2, RPBE+D3(0) are single points at those structures, from r²SCAN+rVV10's lowest spin state and any of another total within 0.4 eV, and not their own minima or saddles. D3 is added by the library dftd3, with no three-body term. The periodic cell is neutral, with one guest, and the sheet free-standing, with no substrate or field. Spin is collinear, with no spin–orbit coupling. Energies are static, with no zero-point or thermal terms, except where they say so.", "search": "The learned potential PET-MAD-S 1.6 proposed the structures. It relaxed the gas from 36 random places and turns within the sheet, each at a fixed height and within 3.3 Å of the defect's middle, and from ten above it. From 1 of the lowest of those in which the gas and the sheet stayed whole, it pulled the gas out to both sides, which gave 1 whole way through. r²SCAN+rVV10 followed the lowest from end to end, by our own optimiser: each image was relaxed across the path, with a spring to its proposed place, and the saddles of any highest humps were then converged with no spring. A saddle's order was tested only in the gas's own vibrations. Minima were relaxed in r²SCAN+rVV10 with every atom free and the cell fixed. No way was tried on which the gas comes out in pieces or changes atoms with the sheet, and reactions weren't searched for, so a lower route or minimum may exist.", "lab_check": "This kind missed four of its five marks against measurements, in r²SCAN+rVV10, one of them only for want of two rates. The barriers out of bilayer silica's cage for Ar, Kr and Xe are 1% under, 11% over and 22% over those that we infer from release temperatures on Ru (Zhong et al., Adv. Funct. Mater. 29, 1806583), so their rise from Ar to Xe is 57% too steep. Ten wells on graphene are 19% deeper in all than values scaled from graphite's, and neon's twice as deep. Three wells' heights are within 4%. Of twelve measured limits on rates through perfect sheets, ten are met, and for two we have no rate. We found no measured barrier for a known vacancy, boundary or hole, so those are unchecked.", "known_errors": "The search can miss a lower path or minimum. Eight random cases were searched again, harder and from another seed: seven gave the same within 2 meV, and one a top 16% higher. In cells 1.8 times as large, three cases on graphene and h-BN had tops and wells within 7%. The other functionals are at the main one's lattice constant, so part of their spread is strain. In graphene and h-BN, RPBE gains about 0.8 eV for each Å by which the sheet's bonds lengthen in all, which can be most of a low barrier, and rev-vdW-DF2 a third of that. On the chalcogenides that turns the relaxations' noise into up to 0.01 eV, or all of helium's well. ", "definitions": "Energies count from the free, relaxed gas and the empty sheet, unless they say otherwise. The path runs from above the sheet to below it. A height is that of the gas's centre of mass over the sheet's middle plane, as that lies about the opening. A well is a minimum in which the gas is whole, and none of its atoms lies within 1.2 times their covalent radii's sum of one of the sheet's. A minimum that fails that test counts as bonded, but for a noble gas's. The energy that is simply called the well's is that of the lowest before the path's first hump, or where the faces are alike or, as here, a flat sheet buckles by under 0.3 Å, of any deeper one after its last, whose mirror image would come first. One within the opening is any between the first and last humps, and can lie outside the sheet. The contacts are the shortest, and the tightest for the atoms' covalent radii, and needn't be whole shells. An element's widening is the mean move, away from the gas and within the sheet's plane, of its atom that is nearest to the gas and any up to 0.3 Å further. A tilt is the angle of the molecule's axis from the upward normal.", "empty_sheet": {"cell": "B43N43H8", "lattice_constant_A": 2.498, "faces_are_alike": false, "widest_straight_channel_radius_to_the_nuclei_A": 2.17, "buckling_A": 0.24, "cell_moment_muB": 0, "gap_between_the_cells_levels_at_Γ_eV": {"r²SCAN+rVV10": 4.91, "HSE06+D3(BJ)": 5.62}, "about": "This is the lowest form that was found from starts near the plain cut. One whose atoms have hopped to other sites could be lower.", "largest_move_as_the_opening_relaxed_A": 0.45}, "free_gas": {"bonds_A": ["C–O 1.168", "C–O 1.168"], "moment_muB": 0}, "energies": {"top_over_the_free_gas_eV": {"r²SCAN+rVV10": 0.024, "HSE06+D3(BJ)": 0.178, "rev-vdW-DF2": 0.032, "RPBE+D3(0)": -0.098}, "well_over_the_free_gas_eV": {"r²SCAN+rVV10": -0.228, "HSE06+D3(BJ)": -0.174, "rev-vdW-DF2": -0.201, "RPBE+D3(0)": -0.238}, "top_over_the_well_eV": {"r²SCAN+rVV10": 0.252, "HSE06+D3(BJ)": 0.352, "rev-vdW-DF2": 0.233, "RPBE+D3(0)": 0.141}}, "agreement": {"top_over_the_free_gas": "The 4 functionals span 0.28 eV (1150% of r²SCAN+rVV10's value), and differ in sign.", "well_over_the_free_gas": "The 4 functionals span 0.064 eV (28% of r²SCAN+rVV10's value), and agree on the sign.", "note": "At the top the sheet's bonds are 0.30 Å longer in all than when it is empty. By a fit across our cases, that alone lowers RPBE+D3(0)'s value by about 0.2 eV, as the sheet isn't at its own lattice constant, so the spread here isn't that of the fully relaxed methods."}, "the_gas's_vibrations_per_cm": {"about": "Harmonic, with the sheet held still, and negative where imaginary. Those under about 100 are within the noise.", "free": [648, 653, 1353, 2419], "at_the_top": [22, 30, 92, 128, 617, 632, 1349, 2405], "along_the_path": -65}, "what_zero_point_energy_would_add_to_the_top_eV": 0.016, "rates": {"about": "Passages a second through one opening, from the gas at 1 bar, by harmonic transition-state theory with no tunnelling: the prefactor times exp(−top/kT). The prefactor has the ideal gas's free energy, and its vibrations and zero-point energy, free and at the top, with the sheet held still and soft or imaginary modes taken as at least 50 cm⁻¹. It counts one saddle, however many alike there are, and assumes that the opening is empty, so it's rough, by a factor of ten or more. A method whose rate would exceed that at which the gas arrives at the channel is left out.", "at_25_C": {"the_gas's_entropy_J_per_mol_K": 214, "log10_of_arrivals_per_s": 8.5, "log10_of_the_prefactor_per_s": 5.2, "log10_of_the_rate_per_s": {"r²SCAN+rVV10": 4.8, "HSE06+D3(BJ)": 2.1, "rev-vdW-DF2": 4.6, "RPBE+D3(0)": 6.8}, "spread_in_decades": 4.7}, "at_400_C": {"the_gas's_entropy_J_per_mol_K": 249, "log10_of_arrivals_per_s": 8.4, "log10_of_the_prefactor_per_s": 5.7, "log10_of_the_rate_per_s": {"r²SCAN+rVV10": 5.5, "HSE06+D3(BJ)": 4.3, "rev-vdW-DF2": 5.4, "RPBE+D3(0)": 6.4}, "spread_in_decades": 2.1}}, "well_before_the_top": {"height_A": 2.04, "from_the_axis_A": 0.88, "tilt_degrees": 64, "own_bonds_A": ["C–O 1.167", "C–O 1.170"], "closest_contacts_A": ["O to H 2.40", "O to H 2.41", "O to B 3.17", "C to H 2.77", "C to B 3.31"], "bader_charge_e": -0.02, "largest_move_of_a_sheet_atom_A": 0.6, "cell_moment_muB": 0, "gap_between_the_cells_levels_at_Γ_eV": {"r²SCAN+rVV10": 4.86, "HSE06+D3(BJ)": 5.58}}, "top_of_the_path": {"height_A": -0.36, "from_the_axis_A": 0.17, "tilt_degrees": 31, "own_bonds_A": ["C–O 1.169", "C–O 1.169"], "closest_contacts_A": ["C to H 2.45", "C to H 2.45", "C to H 2.56", "C to H 2.56", "O to H 2.48", "O to H 2.49"], "bader_charge_e": -0.04, "widening_A": {"H": 0.08}, "largest_move_of_a_sheet_atom_A": 0.99, "cell_moment_muB": 0, "gap_between_the_cells_levels_at_Γ_eV": {"r²SCAN+rVV10": 4.88, "HSE06+D3(BJ)": 5.61}, "energy_of_deforming_the_sheet_alone_eV": 0.1}, "path": {"about": "In r²SCAN+rVV10 on the quicker settings, with the smearing's entropy. Here energies count from the first image, in which the gas is already near the sheet, at about -0.06 eV from the free gas. The images include the saddles that were climbed. The others are only roughly relaxed, on springs, and can lie a few per cent over those. Of two humps that mirror each other only one was climbed.", "images_height_A": [3.84, 3.31, 2.79, 2.26, 1.87, 1.63, 1.28, 0.88, 0.39, -0.06, -0.36, -0.86, -1.32, -1.77, -2.29, -2.82, -3.35, -3.87], "images_eV": [0.0, -0.05, -0.11, -0.15, -0.13, -0.08, -0.06, -0.08, -0.06, 0.02, 0.06, 0.0, -0.09, -0.16, -0.16, -0.1, -0.05, 0.0], "images_tilt_degrees": [52, 53, 55, 53, 48, 33, 22, 14, 15, 22, 31, 42, 49, 60, 60, 56, 53, 53], "saddles": [{"height_A": -0.36, "eV": 0.06}]}, "structures": {"about": "Cartesian positions in Å, from r²SCAN+rVV10, of the guest and then of 30 of the sheet's atoms about its way.", "cell": [[14.99, 8.654, 0.0], [-14.99, 8.654, 0.0], [0.0, 0.0, 14.0]], "empty": ["B 3.13 -1.81 -0.07", "N 3.16 -0.39 -0.11", "B 4.37 0.36 -0.10", "B -4.39 2.53 0.04", "N -3.14 1.81 0.05", "B -1.90 2.53 0.03", "N -1.88 3.96 0.00", "B -0.63 4.69 -0.02", "N 0.62 4.03 -0.05", "B 3.15 2.55 -0.13", "N 4.37 1.81 -0.11", "B 1.87 4.70 -0.06", "B -3.13 -3.97 0.08", "N -1.87 -4.70 0.07", "B -0.63 -4.00 0.05", "N 0.62 -4.69 0.02", "B 1.87 -3.96 -0.01", "N 1.91 -2.54 -0.06", "B -4.38 -1.80 0.08", "N -3.18 -2.55 0.11", "N -4.37 -0.35 0.08", "B -3.14 0.38 0.07", "H -0.63 -2.80 0.07", "H -2.31 -2.05 0.13", "H -2.08 -0.18 0.08", "H -0.88 1.89 0.03", "H 0.62 3.02 -0.07", "H 2.11 1.95 -0.18", "H 2.29 0.12 -0.13", "H 1.04 -2.04 -0.07"], "well_before_the_top": ["C -0.59 0.66 2.07", "O -1.34 1.39 2.58", "O 0.17 -0.08 1.57", "B 3.14 -1.81 0.35", "N 3.17 -0.39 0.39", "B 4.37 0.36 0.25", "B -4.40 2.54 -0.23", "N -3.14 1.81 -0.31", "B -1.91 2.54 -0.33", "N -1.88 3.96 -0.26", "B -0.63 4.69 -0.19", "N 0.62 4.02 -0.16", "B 3.15 2.54 0.14", "N 4.37 1.81 0.18", "B 1.87 4.69 -0.06", "B -3.13 -3.97 0.00", "N -1.87 -4.69 0.07", "B -0.63 -4.00 0.17", "N 0.62 -4.69 0.20", "B 1.88 -3.97 0.27", "N 1.93 -2.55 0.40", "B -4.38 -1.80 -0.13", "N -3.17 -2.55 -0.08", "N -4.37 -0.35 -0.20", "B -3.15 0.38 -0.29", "H -0.63 -2.81 0.24", "H -2.30 -2.05 -0.11", "H -2.09 -0.18 -0.33", "H -0.89 1.90 -0.39", "H 0.63 3.02 -0.21", "H 2.11 1.95 0.19", "H 2.30 0.10 0.47", "H 1.06 -2.04 0.48"], "top_of_the_path": ["C -0.16 0.09 -0.35", "O -0.67 0.37 -1.36", "O 0.38 -0.22 0.64", "B 3.16 -1.83 -0.66", "N 3.21 -0.40 -0.73", "B 4.39 0.36 -0.49", "B -4.41 2.55 0.41", "N -3.17 1.83 0.66", "B -1.94 2.57 0.73", "N -1.89 3.97 0.48", "B -0.63 4.69 0.34", "N 0.62 4.02 0.30", "B 3.15 2.54 -0.24", "N 4.37 1.81 -0.34", "B 1.87 4.68 0.10", "B -3.12 -3.96 0.10", "N -1.86 -4.68 -0.05", "B -0.62 -3.99 -0.25", "N 0.62 -4.69 -0.34", "B 1.89 -3.98 -0.49", "N 1.95 -2.58 -0.73", "B -4.38 -1.80 0.34", "N -3.17 -2.55 0.30", "N -4.39 -0.35 0.48", "B -3.19 0.40 0.73", "H -0.63 -2.80 -0.33", "H -2.30 -2.05 0.37", "H -2.18 -0.17 1.02", "H -0.94 1.98 1.01", "H 0.63 3.02 0.37", "H 2.11 1.95 -0.33", "H 2.35 0.11 -0.82", "H 1.08 -2.09 -0.83"]}, "run_times": ["r²SCAN+rVV10 relaxations of the perfect sheet's unit in VASP, at eight lattice constants (2 atoms): 412 s on 8 vCPUs (AMD EPYC).", "starting structures, relaxed by the learned potential PET-MAD-S 1.6, 2 runs (94 atoms): 77 to 302 s each on 4 vCPUs (AMD EPYC, Intel Xeon).", "r²SCAN+rVV10 relaxation in VASP, with any trials of other spin states, 10 runs (94 to 97 atoms): 494 to 3,980 s each on 16 vCPUs (AMD EPYC, Intel Xeon).", "r²SCAN+rVV10 relaxation in VASP, with any trials of other spin states (3 atoms): 222 s on 8 vCPUs (AMD EPYC).", "a search for resting places and paths, by the learned potential PET-MAD-S 1.6 (97 atoms): 835 s on 8 vCPUs (AMD EPYC).", "r²SCAN+rVV10 relaxation of one image across its path, in VASP, 18 runs (97 atoms): 348 to 1,073 s each on 16 vCPUs (AMD EPYC, Intel Xeon).", "r²SCAN+rVV10 search for a saddle in VASP, with the guest's vibrations and any trials of other spin states there (97 atoms): 2,036 s on 16 vCPUs (Intel Xeon).", "single points in VASP, with any trials of other spin states, by r²SCAN+rVV10, rev-vdW-DF2, RPBE+D3(0), 3 runs (94 to 97 atoms): 954 to 1,186 s each on 16 vCPUs (AMD EPYC, Intel Xeon).", "single points in VASP, with any trials of other spin states, by r²SCAN+rVV10, HSE06+D3(BJ), 3 runs (94 to 97 atoms): 549 to 622 s each on 32 vCPUs (AMD EPYC, Intel Xeon).", "single points in VASP, with any trials of other spin states, by r²SCAN+rVV10 (94 atoms): 679 s on 16 vCPUs (Intel Xeon).", "the guest's vibrations by finite differences, in r²SCAN+rVV10, in VASP (3 atoms): 1,018 s on 8 vCPUs (AMD EPYC).", "single points in VASP, with any trials of other spin states, by r²SCAN+rVV10, rev-vdW-DF2, RPBE+D3(0) (3 atoms): 331 s on 8 vCPUs (AMD EPYC).", "single points in VASP, with any trials of other spin states, by r²SCAN+rVV10, HSE06+D3(BJ) (3 atoms): 260 s on 8 vCPUs (AMD EPYC).", "single points in VASP, with any trials of other spin states, by r²SCAN+rVV10 (3 atoms): 65 s on 8 vCPUs (Intel Xeon)."]}